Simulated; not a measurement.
{"material": "amorphous Hf₉₀Al₅La₅ oxynitride with 50% N", "nominal_atomic_percent": {"Al": 1.95, "Hf": 35.16, "La": 1.95, "N": 30.47, "O": 30.47}, "how_its_cells_were_made": "The learned potential PET-MAD-S 1.6 cooled 6 melts of about 100 atoms (starting temperature 4400 to 4500 K) at 96 to 99 K/ps, with its pressure corrected to DFT's, to 45% of their starting temperature, and then to 300 K in a few ps. VASP, in r²SCAN+rVV10 without spin, then relaxed each glass's atoms and volume at 0 K. Springs kept the hot anions from pairing. So fast a quench leaves more disorder than a real glass has, and the composition may really crystallise or unmix.", "cell": "Number 3 of 6. One cell's values scatter about the glass's.", "atoms_in_the_cell": {"Al": 2, "Hf": 35, "La": 2, "N": 30, "O": 31}, "structure": {"method": "A learned potential's quench, last relaxed in r²SCAN+rVV10 by our DFT code.", "cubic_cell_side_angstrom": 10.812, "positions_angstrom": {"Al": [[8.28, 8.01, 0.6], [2.47, 7.66, 4.71]], "Hf": [[5.25, 4.46, 4.59], [2.37, 4.65, 3.69], [1.96, 6.8, 9.51], [5.14, 7.12, 9.72], [5.8, 9.79, 1.43], [2.11, 1.95, 8.29], [6.07, 7.0, 3.0], [3.32, 1.71, 2.8], [9.88, 5.51, 9.11], [4.75, 7.05, 6.53], [8.32, 1.86, 10.62], [4.86, 1.61, 10.71], [8.62, 4.19, 3.2], [10.47, 3.25, 5.89], [7.27, 1.54, 5.81], [2.97, 10.01, 10.75], [8.24, 9.1, 4.25], [10.22, 1.26, 3.27], [9.9, 0.36, 7.18], [6.67, 1.8, 2.71], [10.44, 7.84, 7.05], [5.3, 4.12, 8.1], [7.3, 4.85, 10.73], [7.8, 6.16, 5.76], [0.33, 9.12, 2.09], [1.75, 10.65, 5.24], [10.62, 6.31, 4.32], [10.66, 6.24, 1.23], [4.25, 1.81, 5.91], [5.0, 9.71, 4.54], [3.56, 9.67, 7.77], [3.2, 7.28, 1.68], [4.42, 4.47, 1.0], [0.06, 9.55, 9.72], [2.32, 4.97, 6.82]], "La": [[6.83, 10.08, 8.68], [0.82, 2.92, 0.59]], "N": [[4.55, 8.42, 2.88], [3.5, 3.31, 7.39], [8.55, 2.26, 3.85], [2.76, 0.61, 6.91], [2.15, 8.9, 9.04], [4.04, 0.22, 1.36], [3.58, 0.44, 4.34], [1.43, 7.81, 0.77], [5.57, 3.55, 10.16], [8.88, 6.29, 0.1], [5.98, 5.26, 6.41], [5.99, 2.5, 4.58], [9.25, 7.68, 5.35], [3.48, 5.9, 5.24], [5.26, 8.39, 8.09], [6.46, 7.92, 4.94], [3.51, 8.74, 5.81], [6.71, 0.71, 0.43], [6.55, 10.6, 3.28], [10.04, 7.51, 2.67], [1.03, 4.59, 5.16], [3.66, 6.14, 8.16], [4.29, 0.09, 9.33], [3.49, 6.07, 0.02], [10.55, 4.66, 2.49], [3.49, 3.15, 4.45], [4.98, 2.65, 1.89], [6.97, 5.32, 3.77], [9.25, 4.85, 5.09], [0.24, 1.31, 5.25]], "O": [[6.05, 6.02, 0.98], [0.71, 3.31, 7.64], [9.72, 1.58, 1.15], [1.03, 7.25, 5.68], [4.32, 8.53, 0.32], [0.47, 0.63, 8.73], [4.35, 5.56, 2.79], [7.66, 3.4, 1.4], [6.81, 8.56, 10.53], [0.7, 5.18, 10.39], [10.66, 7.55, 9.27], [1.58, 9.19, 3.72], [0.43, 9.68, 6.51], [9.57, 9.21, 0.44], [1.06, 10.47, 0.5], [6.07, 2.43, 7.28], [5.68, 0.12, 6.21], [2.59, 3.83, 1.79], [0.84, 5.96, 7.88], [8.93, 2.21, 6.79], [9.71, 10.21, 3.2], [2.72, 2.24, 10.2], [8.91, 6.28, 7.57], [1.28, 1.61, 2.56], [8.88, 3.78, 9.75], [1.89, 6.66, 3.24], [6.47, 5.75, 9.1], [8.59, 0.84, 8.98], [9.4, 9.39, 8.15], [7.44, 8.27, 2.2], [8.37, 10.53, 5.78]]}}, "density": {"method": "The volume that VASP's r²SCAN+rVV10 gave after the learned potential's quench.", "known_error": "It was 4% from the measured density (root mean square) in 45 oxide glasses and dense films.", "g_per_cm3": 9.85}, "thermal_conductivity": {"method": "Calculated by the harmonic theory of Allen and Feldman, in r²SCAN+rVV10 without spin, by our plane-wave PAW DFT code. That relaxed the cell's atoms again at its volume, to 0.003 eV/Å, and found its force constants by perturbation theory, at 500 eV and Γ. They were interpolated to 4×4×4 wavevectors, with the long-ranged forces of the Born charges. A mode's diffusivity sums its couplings to the others by the heat flux, and we gave that sum's delta function a Gaussian's standard deviation of 1.1 meV, which is four spacings of the lower half of the modes. The modes have Bose–Einstein statistics, and the structure is frozen at every temperature. Anharmonicity, the long free paths of sound waves, any electrons' heat and a film's interfaces are left out.", "known_error": "It usually reads low, and it failed its check on films. For about 55 bulk oxide glasses at room temperature, it gave a median 0.8 of the measured value, and 0.65 to 1.1 for eight in ten. About a quarter of those were measured as diffusivities, which we multiplied by our own heat capacities. For 19 oxide and nitride films the median was 0.8 too, but that range was 0.5 to 1.6, and it predicted the changes between one laboratory's films no better than assuming none. In–Zn and In–Ga–Zn oxides read 0.45 to 0.75, and no oxide of Hf or Zr could be checked. Other temperatures are nearly unchecked, and the cold values can be much lower still, as Si₃N₄'s was at 100 K.", "at_300_k_w_per_m_k": 0.84, "along_x_y_and_z_at_300_k_w_per_m_k": [0.905, 0.831, 0.784], "by_temperature_w_per_m_k": {"100 K": 0.419, "150 K": 0.57, "200 K": 0.689, "250 K": 0.777, "300 K": 0.84, "400 K": 0.92, "500 K": 0.964, "600 K": 0.991}}, "dielectric_response": {"method": "Perturbation theory in r²SCAN+rVV10 by our DFT code, on a shifted 2×2×2 mesh, with the ions' part from the harmonic modes at Γ. One soft mode can dominate that part in a cell.", "known_error": "These weren't themselves checked against measurements. In 356 oxide cells both constants were a median 2% above those of a method in VASP, whose static constant erred by about 25% against measured oxides. That one was 1.6 to 1.8 times too high for five of nine films with much La or Zr, and only 0.4 to 0.6 of the four highest measured constants, those of Nb₂O₅, SrTa₂O₆, LaLuO₃ and a bismuth borate.", "electronic_dielectric_constant": 6.07, "static_dielectric_constant": 27.6, "mean_born_charges_e": {"Al": 3.16, "Hf": 4.89, "La": 4.48, "N": -3.4, "O": -2.73}}, "run_times": ["r²SCAN+rVV10 relaxation, perturbation theory with a field and Allen–Feldman sums in our DFT code (100 atoms): 868 s on 16 vCPUs (AMD EPYC)."]}